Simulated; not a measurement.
{"formula": "Sr8Pd2Au", "space_group": "C2/m", "property": "orbital make-up of the electronic states", "method": {"name": "r²SCAN, with Löwdin's projections of the states", "program": "our DFT code", "known_error": "In our tests on 61 crystals, our DFT code and VASP agreed within 0.05 eV on a centre and 1 point on a share nine times in ten, but another choice of orbitals often changes a share by 10 to 60% of itself, and typically moves a centre by 0.1 eV, or by 0.3 for an early metal's d and 0.7 for a metal's p."}, "notes": ["Our DFT code projects the states on free atoms' orbitals, made orthogonal by Löwdin's method, and our own script averages over energy, so counts and shares are approximate.", "A shell's centre is the mean energy of the middle 80% of its filled states, over all its element's atoms, and its marks are the means around their 10% and 90% points. Its count includes its share of the bonds, so a formally empty shell has one too.", "Energies are from the Fermi level, and states are counted down to −12 eV. A shell may have gaps between its marks, so its centre is a mean and needn't be a level. Weight in a distant band can pull a mark far out, and the centre too.", "Densities of states are of both spins, and are converged to about 5%, except beside narrow peaks and in dips. Those at the Fermi level are averaged over about 0.1 eV, so beside a steep edge they take in its tail.", "The rest of the states lies in shells that aren't named, such as most elements' outer s, or in no orbital, as between the atoms. Most metals' empty p shells aren't projected on, so their neighbours' counts and shares take in part of that weight.", "The empty d shell of Sr is projected on for the shares, and not for the counts.", "The d shell of Sr is wide enough to take in part of the neighbours' states, so its weight at the Fermi level can be too high.", "These states are calculated without spin–orbit coupling, which would split Au 5d."], "structure": {"cell": {"a": 13.555, "b": 9.496, "c": 7.471, "beta": 107.22}, "sites": [["Sr", "4i", 0.1378, 0, 0.7431], ["Sr", "4i", 0.4193, 0, 0.2395], ["Sr", "8j", 0.1477, 0.2121, 0.2614], ["Pd", "4i", 0.3069, 0, 0.5406], ["Au", "2a", 0, 0, 0]], "relaxed_in": "r²SCAN", "starting_structure": "a calculated one from the Alexandria database"}, "values": {"filled_shells": {"Pd 4d": {"electrons_per_atom": 9.8, "centre_eV": -2.84, "lower_mark_eV": -2.9, "upper_mark_eV": -2.7}, "Au 5d": {"electrons_per_atom": 9.9, "centre_eV": -5.06, "lower_mark_eV": -5.2, "upper_mark_eV": -5.0}}, "states_at_the_fermi_level_per_eV_per_atom": 0.64, "mean_states_per_eV_per_atom_in_ranges_from_the_fermi_level": {"−1.5 to 0 eV": 0.57, "−0.3 to 0 eV": 0.55, "0 to 0.3 eV": 0.73, "0 to 1.5 eV": 1.1}, "shares_at_the_fermi_level_percent": {"Sr 4d": 71, "Pd 4d": 2, "the rest": 27}, "states_at_the_fermi_level_per_eV_per_atom_of_its_element": {"Sr 4d": 0.63, "Pd 4d": 0.061, "Au 5d": 0.021}}, "ground_state": {"method": "r²SCAN", "program": "our DFT code", "energy_above_hull_meV_per_atom": 31, "magnetic_order": "none"}, "notes_on_the_results": {"notes": ["Within 1.5 eV of the Fermi level the density of states, per eV and atom and averaged over about 0.1 eV, is highest (1.48) at +1.10 eV. Within 1.5 eV of the Fermi level it is lowest (0.44) at the lower end of that range."]}, "run_times": {"this_property": ["Our DFT code, r²SCAN single point with density of states, 2 runs (11 atoms, 5×5×5 k-mesh, 9×9×9 k-mesh for the density of states): 61 to 62 s each on 16 vCPUs (AMD EPYC).", "Of these, the runs added for the analysis of the shells (methods run: r²SCAN) used 16 vCPU-minutes.", "Of these, the runs added for the analysis of the Fermi level (methods run: r²SCAN) used 17 vCPU-minutes.", "A calculation may also rest on runs that weren't added for it."]}}